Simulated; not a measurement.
{"formula": "Fr2MnF6", "space_group": "Fm-3m", "property": "relaxed structure and formation energy", "method": {"name": "r²SCAN+U (U = 1.7 eV on Mn)", "program": "dft", "known_error": "On oxides and halides with a U in our tests, it missed measured formation enthalpies by 0.03 eV per atom and volumes by 1% on average."}, "notes": ["DFT took every step of the relaxation. No distortion of lower symmetry was looked for, except any that an order of spins or orbitals brings, so the crystal may be unstable against one.", "The values with spin–orbit coupling rest on a further run, with no atom moved and the spins started along c. All the others leave it out.", "The hull is built from a list of measured and predicted phases of these elements, in the same method. Most of those were relaxed by a learned potential and then loosely by DFT, which in a few left the potential's cell as it was.", "The energies of the metals with a U, and of O₂, F₂ and Cl₂, each have a shift that is fitted to measured formation enthalpies.", "In our tests on fluorides of Cr and Co, the method favoured the metal's higher valence by about 0.2 eV per metal atom, which bears on the energy above the hull.", "The formation energy is relative to bcc Fr (a calculated form, as the solid has never been made), Mn's fitted energy and F₂'s fitted energy.", "Nearly all the compounds of Fr from which the hull is built are copies of like elements' compounds, so a missing competing phase is likelier than usual.", "Francium has no stable isotope, so this crystal is radioactive.", "In our tests on five chlorides and bromides, the gap in r²SCAN with a U was up to 1.5 eV too narrow. We have tested no fluoride, whose gap may be several eV too narrow.", "With spin–orbit coupling a gap in r²SCAN+U is usually too narrow, so it needn't be nearer the real one than the gap without.", "r²SCAN+U can choose the wrong magnetic order, or give one to a crystal that really has none."], "caution": "Some of these results are doubtful; see the notes after them.", "values": {"formation_energy_eV_per_atom": -2.915, "energy_above_hull_meV_per_atom": 0, "band_gap_eV": 3.9, "gap_is_direct": false, "least_direct_gap_eV": 4.07, "density_g_per_cm3": 5.33, "volume_Å3_per_atom": 21.29, "magnetic_order": "ferromagnetic", "kind_of_order_is_decided_in_this_method": false, "net_moment_μB_per_formula_unit": 3.0, "formation_energy_with_spin_orbit_eV_per_atom": -2.914, "band_gap_with_spin_orbit_eV": 3.68, "dimensions_of_bonding": 3, "is_polar": false, "nearest_neighbours_Å": {"Mn–F": 1.82, "Fr–F": 3.27}, "neighbours": {"Fr": "12 F at 3.27 Å [distorted FrF₁₂ cuboctahedron]", "Mn": "6 F at 1.82 Å [MnF₆ octahedron]", "F": "1 Mn at 1.82 Å and 4 Fr at 3.27 Å"}, "shortest_distances_of_other_pairs_Å": {"Fr–Mn": 3.96}, "lowest_mixture_of_other_formulas": [{"formula": "Fr3MnF7", "space_group": "P4/mbm", "share_of_atoms": 0.611, "formation_energy_eV_per_atom": -2.894, "structure_is_by_analogy": true}, {"formula": "FrMnF5", "space_group": "P2_12_12_1", "share_of_atoms": 0.389, "formation_energy_eV_per_atom": -2.778, "structure_is_by_analogy": true}], "energy_above_that_mixture_meV_per_atom": -66}, "structure": {"cell": {"a": 9.151}, "sites": [["Fr", "8c", 0.25, 0.25, 0.25], ["Mn", "4a", 0, 0, 0], ["F", "24e", 0.1985, 0, 0]], "relaxed_in": "r²SCAN+U (U = 1.7 eV on Mn)", "before_relaxation": {"source": "a guess, made by putting other elements into another crystal's structure, with its cell estimated from like compounds, by learned potentials and a fit to DFT's volumes", "space_group": "Fm-3m", "cell": {"a": 9.074}, "sites": [["Fr", "8c", 0.25, 0.25, 0.25], ["Mn", "4a", 0, 0, 0], ["F", "24e", 0.2041, 0, 0]]}}, "notes_on_the_results": {"notes": ["Another state ties with parallel spins, which are shown by convention.", "The lowest orders that were compared lie within 1 meV per magnetic atom of each other, so in this method the crystal would order only below about 10 K, if at all, unless other pairs of spins couple more strongly.", "Another structure of this formula, one built by analogy with a form of K₂MnF₆, in space group P6_3mc, lies 6 meV per atom above the crystal.", "The relaxed crystal is itself among the listed phases, one built by analogy with a form of Cs₂MnF₆.", "The magnetic order is undecided, since the lowest states are too close to rank with confidence.", "The gap depends on the order: in r²SCAN+U and on the same k-points, another state, with opposed spins and no net moment, has a gap that is 0.12 eV wider.", "Occupations of the d shells' natural orbitals, out of 1 for each spin, with U = 1.7 eV on Mn: Mn, majority 0.99 × 3, 0.40 × 2 and minority 0.29 × 2, 0.13 × 3.", "The band gap is indirect, from Γ to X. Both edges of the gap belong to the majority spin. The least direct gap within one spin lies at Γ."]}, "run_times": {"relaxation_and_ground_state": ["r²SCAN+U single point, 6 runs: from 15 s (9 atoms, 4×4×4 k-mesh, light settings) to 32 s (9 atoms, 6×6×6 k-mesh, spin-polarised) on 4 vCPUs (Intel Xeon), summing to 2.4 min.", "r²SCAN+U single point (18 atoms, 108 k-points, spin-polarised): 19 s on 16 vCPUs (Intel Xeon).", "r²SCAN+U relaxation (9 atoms, 4×4×4 k-mesh, spin-polarised, 5 steps): 77 s on 4 vCPUs (Intel Xeon).", "r²SCAN+U single point with band energies, 4 runs (9 atoms, spin-polarised): from 9 s (3×3×3 k-mesh, bands at 12 k-points) to 17 s (6×6×6 k-mesh, bands at 33 k-points) on 4 vCPUs (AMD EPYC), summing to 53 s.", "r²SCAN+U+SOC single point with band energies (9 atoms, 3×3×3 k-mesh, bands at 12 k-points): 2.2 min on 4 vCPUs (Intel Xeon).", "r²SCAN+U+SOC single point with band energies (9 atoms, 3×3×3 k-mesh, with a search for the band edges over many further k-points): 44 s on 16 vCPUs (AMD EPYC).", "Together these used 44 vCPU-minutes."]}}